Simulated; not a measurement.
{"material": "Al0.75Sc0.25N with Ca on 2.08% of the cation sites and Si on 2.08% of the cation sites, stress-free", "wanted": "its permittivity, stiffness and piezoelectric constants", "series": ["Al0.75Sc0.25N with 1 X on cation sites and 1 Si on cation sites, in a cell of 48 formula units, stress-free: the element X changes", "Al0.75Sc0.25N with 1 Ca on cation sites and 1 X on cation sites, in a cell of 48 formula units, stress-free: the element X changes", "Al0.75Sc0.25N with n Ca on cation sites and n Si on cation sites, in a cell of 48 formula units, stress-free: the number n changes"], "method": "Plane-wave PAW DFT in our DFT code, at 0 K, in a neutral periodic cell of 48 formula units, Al34Sc12SiCaN48, with a smooth cutoff centred at 570 eV (510 in HSE06). Structures were searched with the learned potential PET-MAD, and relaxed on the forces of r²SCAN+rVV10. The cations are in one fixed quasi-random arrangement. The cell's a and c are relaxed, and it keeps its hexagonal shape. Values in r²SCAN, PBEsol, LDA and HSE06 are each relaxed again in that functional, on its own lattice. Gaps are between the last filled and the first empty level on four k-points that include Γ, after a search for lower electronic states. Optical permittivities and Born charges are by perturbation theory, on k-points that our DFT code refines. The ions' harmonic response, the stiffness and the Berry phases are by finite differences on the k-point (¼, ¼, ¼), and in HSE06 on those four points.", "definitions": "Permittivities are relative and at fixed strain, stiffnesses are at fixed field, and piezoelectric constants are the proper ones. All are those of one domain, with no part from moving walls, hopping defects or a change of phase. Axis 3 is c, from a cation to the anion that it bonds along c, and the tensors are averaged about it. d33f = e33/C33 and e31f = e31 − e33·C13/C33 are a clamped film's, kt² = e33²/(e33² + ε₀·ε33·C33), and the sound speed is the longitudinal one at open circuit. The effective polar frequency is that at which one vibration with all the Born charges' strength would give the ions' part of the permittivity. The shifts are means along axis 3, for a field or a strain along it, and linearity is tested only there. Coordinations are Hoppe's effective ones.", "known_errors": ["Mean errors of r²SCAN+rVV10 against measurements at room temperature, with marks that were set beforehand: undoped wurtzites' stiffness, 5% on 15 values (mark 10%); undoped wurtzites' piezoelectric constants, 17% on 6 values (mark 20%); undoped wurtzites' static permittivity, 8% on 5 values (mark 15%); AlScN's stiffness, 5% on 14 values (mark 10%) and 8% on 6 changes with doping (mark 50%); AlScN's piezoelectric constants e, 10% on 11 values (mark 20%) and 22% on 2 changes with doping (mark 50%); AlScN's piezoelectric constants d, 13% on 7 values (mark 30%); d33 in wurtzite alloys other than AlScN, 57% on 4 values (mark 30%), which misses; their gain in d33, 37% on 6 changes with doping (mark 50%); AlN alloys' coupling, 36% on 7 values (mark 30%) and 65% on 2 changes with doping (mark 50%), which misses; AlN alloys' sound speed, 6% on 5 values (mark 7%) and 20% on 3 changes with doping (mark 50%); AlN alloys' static permittivity, 19% on 8 values (mark 20%); wurtzites' optical permittivity, 12% on 11 values (mark 10%) and 37% on 5 changes with doping (mark 50%), which misses.", "For AlN and its alloys alone, the sizes were off by these amounts: static permittivity −35 to +15% (9 values); constants e −13 to +24% (14 values); constants d −22 to +28% (9 values); coupling −4 to +94% (7 values); stiffness −16 to +14% (19 values); optical permittivity −6 to −3% (3 values).", "Most alloys' measured values are films' or resonators', and laboratories differ by up to about half, so that error may not all be the method's. Strained films, GaN's piezoelectric constants and hosts other than AlN, GaN and ZnO weren't checked against measurements.", "Against denser k-meshes, in three alloys, the semilocal permittivities, stiffnesses and e33 moved by 0.2% at most, and the shears' e by under 2%.", "In 8 polar cells VASP, along our DFT code's patterns of shifts, differed on average by 12.6% in the ions' part of ε33, 1.2% in e33 and 0.3% in C33.", "In 12 nitride alloys, the standard deviation between two or three quasi-random arrangements was 0 to 8% in e33, 1 to 12% in d33f and 0 to 5% in ε33."], "phases": {"wurtzite": {"static_permittivity_33": {"r²SCAN+rVV10": 12.03, "r²SCAN": 12.06, "PBEsol": 12.87, "LDA": 12.65, "HSE06": 11.91}, "static_permittivity_11": {"r²SCAN+rVV10": 9.18, "r²SCAN": 9.22, "PBEsol": 9.73, "LDA": 9.54, "HSE06": 9.02}, "optical_permittivity_33": {"r²SCAN+rVV10": 5.02, "r²SCAN": 5.0, "PBEsol": 5.5, "LDA": 5.43, "HSE06": 4.81}, "optical_permittivity_11": {"r²SCAN+rVV10": 4.82, "r²SCAN": 4.8, "PBEsol": 5.24, "LDA": 5.18, "HSE06": 4.62}, "e33_C_per_m2": {"r²SCAN+rVV10": 2.15, "r²SCAN": 2.08, "PBEsol": 2.26, "LDA": 2.38, "HSE06": 2.16}, "e31_C_per_m2": {"r²SCAN+rVV10": -0.68, "r²SCAN": -0.66, "PBEsol": -0.71, "LDA": -0.74, "HSE06": -0.68}, "e15_C_per_m2": {"r²SCAN+rVV10": -0.31, "r²SCAN": -0.29, "PBEsol": -0.31, "LDA": -0.33, "HSE06": -0.3}, "d33_pm_per_V": {"r²SCAN+rVV10": 13.9, "r²SCAN": 13.1, "PBEsol": 17.1, "LDA": 17.9, "HSE06": 14.0}, "d31_pm_per_V": {"r²SCAN+rVV10": -5.3, "r²SCAN": -5.0, "PBEsol": -6.4, "LDA": -6.7, "HSE06": -5.3}, "d15_pm_per_V": {"r²SCAN+rVV10": -3.0, "r²SCAN": -2.9, "PBEsol": -3.3, "LDA": -3.4, "HSE06": -2.9}, "d33f_pm_per_V": {"r²SCAN+rVV10": 8.54, "r²SCAN": 8.22, "PBEsol": 9.94, "LDA": 10.17, "HSE06": 8.65}, "e31f_C_per_m2": {"r²SCAN+rVV10": -1.78, "r²SCAN": -1.68, "PBEsol": -1.96, "LDA": -2.11, "HSE06": -1.78}, "thickness_coupling_kt2_percent": {"r²SCAN+rVV10": 14.7, "r²SCAN": 13.8, "PBEsol": 16.5, "LDA": 17.8, "HSE06": 15.1}, "C33_GPa": {"r²SCAN+rVV10": 252, "r²SCAN": 253, "PBEsol": 228, "LDA": 234, "HSE06": 250}, "C11_GPa": {"r²SCAN+rVV10": 322, "r²SCAN": 321, "PBEsol": 303, "LDA": 318, "HSE06": 324}, "C12_GPa": {"r²SCAN+rVV10": 145, "r²SCAN": 142, "PBEsol": 142, "LDA": 151, "HSE06": 144}, "C13_GPa": {"r²SCAN+rVV10": 128, "r²SCAN": 125, "PBEsol": 126, "LDA": 135, "HSE06": 128}, "C44_GPa": {"r²SCAN+rVV10": 101, "r²SCAN": 101, "PBEsol": 94, "LDA": 98, "HSE06": 103}, "sound_speed_along_c_km_per_s": {"r²SCAN+rVV10": 9.37, "r²SCAN": 9.37, "PBEsol": 9.02, "LDA": 9.1, "HSE06": 9.36}, "gap_eV": {"r²SCAN+rVV10": 3.81, "r²SCAN": 3.83, "PBEsol": 3.35, "LDA": 3.33, "HSE06": 4.74}, "lattice_constants_A": {"r²SCAN+rVV10": [3.226, 5.021], "r²SCAN": [3.23, 5.033], "PBEsol": [3.232, 5.013], "LDA": [3.208, 4.964], "HSE06": [3.228, 5.018]}, "what_explains_them_in_r²SCAN+rVV10": {"c_over_a": 1.556, "mean_u": 0.3903, "least_and_most_buckling_of_a_column_A": [0.34, 0.65], "volume_per_cation_site_A3": 22.63, "density_g_per_cm3": 3.359, "by_element": {"Al": {"coordination": 4.0, "bond_A": 1.902, "bader_charge_e": 2.49, "born_charge_11_33_e": [2.61, 2.73], "shift_against_N_pm_per_MV_per_cm": 0.25, "shift_against_N_pm_per_percent_of_strain": 0.98}, "Sc": {"coordination": 4.0, "bond_A": 2.073, "bader_charge_e": 1.88, "born_charge_11_33_e": [2.97, 3.25], "shift_against_N_pm_per_MV_per_cm": 0.44, "shift_against_N_pm_per_percent_of_strain": 2.21}, "Ca": {"coordination": 4.0, "bond_A": 2.239, "bader_charge_e": 1.42, "born_charge_11_33_e": [2.21, 2.15], "shift_against_N_pm_per_MV_per_cm": 0.22, "shift_against_N_pm_per_percent_of_strain": 1.63}, "Si": {"coordination": 4.0, "bond_A": 1.788, "bader_charge_e": 3.13, "born_charge_11_33_e": [3.22, 3.35], "shift_against_N_pm_per_MV_per_cm": 0.18, "shift_against_N_pm_per_percent_of_strain": 0.47}, "N": {"coordination": 3.7, "bond_A": 1.928, "bader_charge_e": -2.33, "born_charge_11_33_e": [-2.71, -2.86]}}, "largest_shear_stress_that_the_held_shape_leaves_GPa": 0.8, "effective_polar_frequency_11_33_per_cm": [619, 515], "ions'_part_of_the_permittivity_33": {"linear": 7.01, "between fields of ±1 MV/cm": 7.0}, "with_the_ions_clamped": {"e33_C_per_m2": -0.51, "C33_GPa": 387}, "ions'_part_of_e33_C_per_m2": {"linear": 2.66, "between strains of ±0.5%": 2.66}}}}, "changes": {"from": "AlN with Sc on 25% of the cation sites, stress-free", "the wurtzite phase's static permittivity along c": {"r²SCAN+rVV10": 0.06, "r²SCAN": 0.08, "PBEsol": 0.07, "LDA": 0.07, "HSE06": 0.05, "methods_agree_on_the_sign": "too close to tell"}, "the wurtzite phase's e33, in C/m²": {"r²SCAN+rVV10": -0.1, "r²SCAN": -0.09, "PBEsol": -0.1, "LDA": -0.11, "HSE06": -0.11, "methods_agree_on_the_sign": "yes"}, "the wurtzite phase's d33 with its plane clamped, in pm/V": {"r²SCAN+rVV10": -0.52, "r²SCAN": -0.44, "PBEsol": -0.61, "LDA": -0.67, "HSE06": -0.55, "methods_agree_on_the_sign": "yes"}, "the wurtzite phase's thickness coupling kt², in %": {"r²SCAN+rVV10": -1.4, "r²SCAN": -1.2, "PBEsol": -1.5, "LDA": -1.7, "HSE06": -1.5, "methods_agree_on_the_sign": "yes"}, "the wurtzite phase's C33, in GPa": {"r²SCAN+rVV10": 4, "r²SCAN": 2, "PBEsol": 4, "LDA": 4, "HSE06": 4, "methods_agree_on_the_sign": "yes"}}, "r²SCAN+rVV10_structure_of_the_wurtzite_phase": {"cell_A": [[9.679, 0.0, 0.0], [0.0, 11.176, 0.0], [0.0, 0.0, 10.041]], "fractional_positions": {"Al": "0.9985 0.0049 0.0016; 0.1629 0.2500 0.0033; 0.9988 0.1635 0.2508; 0.1606 0.4054 0.2472; 0.9928 0.0016 0.5013; 0.1541 0.2529 0.5009; 0.9960 0.1695 0.7532; 0.1592 0.4114 0.7542; 0.0001 0.4936 0.9931; 0.1594 0.9229 0.2567; 0.9940 0.4960 0.5104; 0.1566 0.7535 0.5153; 0.9889 0.6641 0.7466; 0.1588 0.9234 0.7477; 0.3324 0.1737 0.2637; 0.5033 0.4120 0.2566; 0.5091 0.2500 0.4993; 0.3322 0.4952 0.0067; 0.5031 0.7483 0.9965; 0.5080 0.9221 0.2590; 0.5108 0.7509 0.5055; 0.5052 0.9129 0.7453; 0.8360 0.2466 0.9990; 0.6688 0.1633 0.2588; 0.6748 0.9984 0.5043; 0.8348 0.2510 0.5036; 0.6737 0.1657 0.7482; 0.6643 0.5025 0.9954; 0.8346 0.7510 0.9968; 0.8335 0.9224 0.2534; 0.6788 0.5018 0.5046; 0.8342 0.7509 0.5097; 0.6775 0.6705 0.7553; 0.8392 0.9180 0.7497", "Sc": "0.1591 0.7542 0.9806; 0.3308 0.9980 0.0104; 0.5034 0.2533 0.0028; 0.3329 0.9949 0.4819; 0.3290 0.1635 0.7365; 0.5031 0.4185 0.7381; 0.3341 0.6763 0.2403; 0.3256 0.4979 0.4824; 0.3345 0.6673 0.7422; 0.6729 0.9944 0.9957; 0.8326 0.4084 0.2459; 0.6672 0.6721 0.2424", "Ca": "0.0035 0.6662 0.2521", "Si": "0.8359 0.4154 0.7550", "N": "0.9990 0.0036 0.1932; 0.1660 0.2422 0.1950; 0.9949 0.1652 0.4422; 0.1429 0.4105 0.4363; 0.9958 0.0083 0.6900; 0.1469 0.2548 0.6886; 0.9989 0.1699 0.9429; 0.1679 0.4136 0.9426; 0.0077 0.4779 0.1748; 0.1782 0.7762 0.1794; 0.9980 0.6613 0.4809; 0.1443 0.9103 0.4447; 0.9893 0.4901 0.7042; 0.1495 0.7572 0.7091; 0.9824 0.6534 0.9380; 0.1550 0.9335 0.9325; 0.3347 0.0065 0.2308; 0.5025 0.2469 0.2136; 0.3304 0.1852 0.4559; 0.5194 0.4152 0.4509; 0.3337 0.9823 0.6911; 0.5154 0.2425 0.6883; 0.3241 0.1724 0.9447; 0.4989 0.4281 0.9427; 0.3317 0.4835 0.2048; 0.5017 0.7704 0.1833; 0.3317 0.6854 0.4607; 0.5213 0.9103 0.4461; 0.3141 0.4909 0.6869; 0.5200 0.7499 0.6926; 0.3435 0.6571 0.9548; 0.4984 0.9054 0.9320; 0.6669 0.0047 0.2042; 0.8317 0.2326 0.1874; 0.6733 0.1644 0.4496; 0.8345 0.4144 0.4536; 0.6729 0.0006 0.6967; 0.8340 0.2616 0.6969; 0.6793 0.1703 0.9338; 0.8303 0.4123 0.9331; 0.6549 0.4930 0.1819; 0.8251 0.7717 0.1799; 0.6726 0.6643 0.4528; 0.8346 0.9149 0.4457; 0.6956 0.5035 0.6977; 0.8326 0.7553 0.6981; 0.6691 0.6668 0.9455; 0.8510 0.9115 0.9356"}}, "run_times": ["one phase's search with PET-MAD, and its r²SCAN+rVV10 relaxations in our DFT code, 2 runs (96 atoms): 169 to 392 s each on 8 vCPUs (AMD EPYC, Intel Xeon).", "r²SCAN+rVV10 relaxations and responses to fields and strains, for 1 phase, in our DFT code (96 atoms): 643 s on 16 vCPUs (AMD EPYC).", "the phases relaxed again in r²SCAN, in our DFT code, with steps from PET-MAD (96 atoms): 60 s on 8 vCPUs (AMD EPYC).", "r²SCAN relaxations and responses to fields and strains, for 1 phase, in our DFT code (96 atoms): 525 s on 16 vCPUs (Intel Xeon).", "the phases relaxed again in PBEsol, in our DFT code, with steps from PET-MAD (96 atoms): 50 s on 8 vCPUs (Intel Xeon).", "PBEsol relaxations and responses to fields and strains, for 1 phase, in our DFT code (96 atoms): 410 s on 16 vCPUs (AMD EPYC).", "the phases relaxed again in LDA, in our DFT code, with steps from PET-MAD (96 atoms): 49 s on 8 vCPUs (Intel Xeon).", "LDA relaxations and responses to fields and strains, for 1 phase, in our DFT code (96 atoms): 408 s on 16 vCPUs (Intel Xeon).", "HSE06 relaxations and responses to fields and strains, for 1 phase, in our DFT code (96 atoms): 3,360 s on 16 vCPUs (AMD EPYC)."]}